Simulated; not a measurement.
{"formula": "LiB6C", "space_group": "Amm2", "property": "Seebeck coefficient against doping and temperature", "of": {"carriers": "electrons"}, "method": {"name": "Boltzmann equation at a constant relaxation time, on HSE06's bands with spin–orbit coupling, as our own script fitted them to its levels and r²SCAN's", "program": "The DFT code and BoltzTraP2 26.3.1", "known_error": "In our only tests with gaps over 1 eV in r²SCAN, on three oxides and TiCoSb, whose gaps reach 2.2 eV, it fell short of all 14 measured coefficients, typically by a third."}, "notes": ["BoltzTraP2 interpolated the bands from 214 k-points that symmetry leaves distinct, and misses further points near the edges by about 2 meV.", "Each mass is that of one parabolic band with as many electrons and the same conductivity or Seebeck coefficient.", "The values without an axis are for grains of all orientations side by side.", "While one sign of carrier conducts, the coefficient depends on how the relaxation time changes with energy, and not on its length. The second set of values has scattering in proportion to the density of states, which in doped crystals missed measurements by more, nearly always falling short, and sometimes had the wrong sign.", "The highest power factor is sought among the dopings of 10¹⁷ to 10²¹ per cm³ that give the coefficient the carriers' own sign, and leave the Fermi level within 0.5 eV of the gap.", "Doping only moves the Fermi level in the static crystal's bands, which is crude at 10²¹ per cm³. Phonon drag and polarons are left out, and whether the crystal can be so doped or so heated isn't calculated.", "The remaining notes are on the crystal's structure and ground state.", "The gap in r²SCAN is typically 20 to 30% too narrow, by our tests."], "caution": "Some of these results are doubtful; see the notes after them.", "structure": {"cell": {"a": 4.693, "b": 8.987, "c": 5.635}, "sites": [["Li", "4d", 0, 0.206, 0], ["B", "4c", 0.3171, 0, 0.0634], ["B", "4c", 0.3166, 0, 0.578], ["B", "4e", 0.5, 0.1694, 0.158], ["B", "4e", 0.5, 0.169, 0.4829], ["B", "8f", 0.1937, 0.0978, 0.3214], ["C", "4c", 0.146, 0, 0.8194]], "relaxed_in": "r²SCAN", "starting_structure": "a calculated one from the Materials Project"}, "values": {"net_doping_per_cm3": [1e+18, 1e+19, 1e+20, 1e+21], "seebeck_coefficient_microvolt_per_K": {"300 K": [-350, -165, -46, null], "600 K": [-440, -247, -89, null], "900 K": [-493, -298, -125, null]}, "seebeck_coefficient_with_scattering_by_density_of_states_microvolt_per_K": {"300 K": [-301, -126, -27, null], "600 K": [-390, -200, -56, null], "900 K": [-442, -248, -83, null]}, "seebeck_coefficient_by_axis_microvolt_per_K": {"a": {"300 K": [-348, -164, -45, null], "600 K": [-438, -244, -87, null], "900 K": [-490, -295, -122, null]}, "b": {"300 K": [-350, -166, -47, null], "600 K": [-441, -248, -90, null], "900 K": [-495, -299, -126, null]}, "c": {"300 K": [-351, -166, -48, null], "600 K": [-442, -249, -92, null], "900 K": [-497, -301, -129, null]}}, "conductivity_over_relaxation_time_1e18_per_ohm_m_s": {"300 K": [0.092, 0.9, 8.3, null], "600 K": [0.088, 0.87, 8.2, null], "900 K": [0.085, 0.85, 8.0, null]}, "conductivity_over_relaxation_time_by_axis_1e18_per_ohm_m_s": {"a": {"300 K": [0.13, 1.3, 12, null], "600 K": [0.13, 1.3, 12, null], "900 K": [0.12, 1.2, 11, null]}, "b": {"300 K": [0.049, 0.49, 4.6, null], "600 K": [0.048, 0.48, 4.5, null], "900 K": [0.046, 0.46, 4.4, null]}, "c": {"300 K": [0.091, 0.9, 8.6, null], "600 K": [0.089, 0.88, 8.5, null], "900 K": [0.087, 0.86, 8.3, null]}}, "fermi_level_above_the_conduction_band_bottom_eV": {"300 K": [-0.04, 0.04, 0.23, null], "600 K": [-0.13, 0.0, 0.22, null], "900 K": [-0.25, -0.06, 0.2, null]}, "conductivity_mass_in_electron_masses": {"300 K": [0.31, 0.31, 0.34, null], "600 K": [0.32, 0.32, 0.34, null], "900 K": [0.33, 0.33, 0.35, null]}, "seebeck_mass_in_electron_masses": {"300 K": [0.33, 0.33, 0.34, null], "600 K": [0.33, 0.33, 0.34, null], "900 K": [0.33, 0.33, 0.34, null]}, "highest_power_factor_over_relaxation_time_1e10_W_per_m_K2_s": {"300 K": 2.5, "600 K": 7.0, "900 K": 12}, "doping_at_that_power_factor_per_cm3": {"300 K": 2e+19, "600 K": 5e+19, "900 K": 8e+19}, "seebeck_coefficient_at_that_power_factor_microvolt_per_K": {"300 K": -131, "600 K": -133, "900 K": -137}, "gap_of_these_bands_eV": 2.07}, "ground_state": {"method": "r²SCAN", "program": "dft", "energy_above_hull_meV_per_atom": 0, "magnetic_order": "none"}, "notes_on_the_results": {"notes": ["The bands are r²SCAN's, corrected by a fit to HSE06's own levels at 86 k-points. Near the edges the fit misses a point that is left out of it by about 20 meV, on average.", "The bands have a gap of 2.07 eV, against a gap of 1.51 eV in r²SCAN with spin–orbit coupling.", "Within 0.3 eV of their bottom, the conduction bands have minima at Γ (one valley). Near the valence band's top the fit misses one of HSE06's own levels by 49 meV.", "A null Seebeck coefficient at one doping is where the Fermi level would lie over 0.5 eV beyond the gap, which wasn't calculated."]}, "run_times": {"this_property": ["r²SCAN+SOC single point with band energies, 5 runs (16 atoms, 72 k-points): from 7 s (bands at 18 k-points) to 19 s (bands at 104 k-points) on 16 vCPUs (AMD EPYC), summing to 61 s.", "Gaussian-process model of a hybrid's correction to the bands, 4 runs: 1 s each on 4 vCPUs (Intel Xeon), summing to 4 s.", "HSE06+SOC single point with band energies, 3 runs (16 atoms, 60 k-points, light settings): from 49 s (bands at 20 k-points) to 1.7 min (bands at 28 k-points) on 16 vCPUs (AMD EPYC), summing to 3.5 min.", "BoltzTraP2, band interpolation and Boltzmann transport (16 atoms, 5 bands, 214 irreducible k-points): 16 s on 4 vCPUs (AMD EPYC).", "BoltzTraP2, band interpolation and search for valleys (16 atoms, 5 bands, 214 irreducible k-points): 12 s on 4 vCPUs (AMD EPYC).", "Together these used 75 vCPU-minutes."]}}